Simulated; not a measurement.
{"formula": "Cs2TiF6", "space_group": "Fm-3m", "property": "band gap under pressure", "method": {"name": "r²SCAN, from cells of slightly less and more volume with the shape and atoms relaxed, at 0 K", "program": "dft", "known_error": "In our tests of r²SCAN on nine mostly stiff crystals without moments, the gap's dE/d ln V was on average 1.0 eV from the measured one and its dE/dP 7 meV per GPa, though a soft crystal's error per GPa can be many times that."}, "notes": ["The remaining notes are on the crystal's structure and ground state.", "The gap of a halide in r²SCAN is typically 25 to 35% too narrow, by our tests."], "caution": "Some of these results are doubtful; see the notes after them.", "structure": {"cell": {"a": 9.034}, "sites": [["Cs", "8c", 0.25, 0.25, 0.25], ["Ti", "4a", 0, 0, 0], ["F", "24e", 0.2074, 0, 0]], "relaxed_in": "r²SCAN", "starting_structure": "a calculated one from the Materials Cloud three-dimensional crystals database, as copied in the data set Massive Atomic Diversity"}, "values": {"gap_slope_with_pressure_meV_per_GPa": 16.2, "gap_slope_with_log_volume_eV": -0.28, "least_direct_gap_slope_with_log_volume_eV": -0.3, "hydrostatic_bulk_modulus_GPa": 17.4}, "ground_state": {"method": "r²SCAN", "program": "dft", "energy_above_hull_meV_per_atom": 7, "band_gap_eV": 5.68, "magnetic_order": "none"}, "notes_on_the_results": {"notes": ["With 2% less and more volume (steps of 0.02 in ln V), and the shape and atoms relaxed, the pressure changes by +0.36 and −0.33 GPa, which is a bulk modulus of 17.4 GPa.", "The r²SCAN gap changes by +5 meV when squeezed and by −6 meV when stretched, so dE/d ln V is −0.28 eV and dE/dP is 16.2 meV per GPa.", "The gap stays direct, so the least direct gap has nearly the same slope.", "A slope of under 1 eV in the volume is within the method's error, so even its sign is unsure.", "The remaining notes are on the crystal's structure and ground state.", "The crystal lies 7 meV per atom above another structure of this formula, a measured one (COD 1567265) in space group P-3m1."]}, "run_times": {"this_property": ["r²SCAN relaxation in a fixed cell, 3 runs (9 atoms, 6×6×6 k-mesh): from 9 s (1 step) to 12 s (3 steps) on 4 vCPUs (AMD EPYC), summing to 32 s.", "r²SCAN single point with band energies, 3 runs (9 atoms, 4×4×4 k-mesh, bands at 22 k-points): 6 to 7 s each on 4 vCPUs (AMD EPYC), summing to 20 s.", "Together these used 3.5 vCPU-minutes."]}}